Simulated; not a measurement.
{"formula": "AgInO2", "space_group": "R-3m", "property": "the gap in a hybrid whose share of exact exchange follows the crystal's screening", "method": {"name": "a dielectric-dependent hybrid, starting from the crystal as relaxed in r²SCAN", "program": "dft", "run_in": "DD-r²SCANH with spin–orbit coupling", "in_general": "DD-r²SCANH is r²SCAN with a share 1/ε∞ of exact exchange at every range. Elements beyond Ni bring spin–orbit coupling, except beside some lanthanides. Zero-point motion, narrowing wide gaps by up to 1 eV, is omitted. Allowing for both, over 39 solids (Riemelmoser et al., 2026, Nat. Commun. 17, 8323) its mean error was 0.1 eV for gaps under 4.5 eV and 0.4 above. HSE06 rivals it only below 2 eV. The DFT code gives the permittivity and the levels, and our own scripts find the band edges among them.", "caveats": ["This hybrid has no fitted number, but its authors chose r²SCAN as its base by agreement with measured band gaps, and this crystal may have been among those compared."]}, "notes": ["The DFT code calculated the crystal as relaxed in r²SCAN, with no atom moved, in the dielectric-dependent hybrid DD-r²SCANH, which here is r²SCAN with 19.7% exact exchange at every range."], "values": {"band_gap_by_DD-r²SCANH_in_eV": 2.2, "excess_of_the_least_direct_gap_over_the_band_gap_by_DD-r²SCANH_in_eV": 0.89, "electronic_permittivity_by_r²SCAN": 5.08}, "structure": {"cell": {"a": 3.284, "c": 18.951}, "sites": [["Ag", "3a", 0, 0, 0], ["In", "3b", 0, 0, 0.5], ["O", "6c", 0, 0, 0.11]], "relaxed_in": "r²SCAN", "starting_structure": "a measured one from the Crystallography Open Database"}, "notes_on_the_results": {"notes": ["That share is the inverse of the electronic permittivity, which by perturbation theory in r²SCAN is 5.08, the mean of the principal values 4.86, 5.19 and 5.19.", "Band gap in DD-r²SCANH, with spin–orbit coupling: 2.20 eV, indirect, from a point near k = (0.16, 0.42, 1) to Γ. The least direct gap is 3.09 eV, at Γ. Without the coupling the band gap is 2.21 eV. Here k is in the reciprocal axes of the conventional cell."]}, "run_times": {"this_calculation": ["r²SCAN DFPT permittivity and Born charges with their ground state (4 atoms, 256 k-points, 256-point k-mesh for the density and further k-points of its own for the field's response): 15 s on 4 vCPUs (AMD EPYC).", "r²SCAN-based global hybrid single point (4 atoms, 256 k-points): 15 s on 16 vCPUs (AMD EPYC).", "r²SCAN-based global hybrid single point with band energies (4 atoms, 256 k-points, bands at 3 k-points): 21 s on 16 vCPUs (AMD EPYC).", "r²SCAN+SOC single point with band energies (4 atoms, 256 k-points, with a search for the band edges over many further k-points): 6 s on 4 vCPUs (AMD EPYC).", "r²SCAN-based global hybrid+SOC single point with band energies (4 atoms, 256 k-points, bands at 2 k-points): 62 s on 16 vCPUs (AMD EPYC).", "Together these used 28 vCPU-minutes."]}}